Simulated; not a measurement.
{"fragment": "C", "formula": "C", "covered_by": "O*, 6 in the cell, or 6.0 a nm²", "face": "Rh(111)", "about": "Part of a network of reactions for the thermal atomic layer deposition of Rh on itself. The slab was cut from the crystal at rev-vdW-DF2's lattice (a = 3.811 Å), and is 6.6 Å thick, with its lowest 50% of atoms held. In rev-vdW-DF2's tests of this slab with Cl, CO and an adatom, a finer k-mesh than the energies' moved an energy of adsorption by up to 0.01 eV (0.6%), a wider cell (where the site was the same) by 0.04 eV (2.1%), and more held layers by 0.06 eV (3.0%), where the percentages are of those energies' mean size. The clean slab has no moment in rev-vdW-DF2, but r²SCAN+rVV10 has a magnetic state that is 3 meV an atom lower, which isn't used.", "method": "Plane-wave PAW DFT in our DFT code. rev-vdW-DF2 made the structures and vibrations, from starts that learned potentials proposed, and r²SCAN+rVV10, optB88-vdW and RPBE are single points on those structures. optB88-vdW is close kin to rev-vdW-DF2, so their agreement shows little. RPBE has no dispersion, so it binds large fragments too weakly, to the slab and to each other. A star marks what is adsorbed. Energies are electronic, with no zero-point energy unless they say so. PET-MAD ran with D3 dispersion. The slab is Rh64, with its lowest 32 atoms held, in a cell of 1.01 nm² by 20 Å, with a dipole correction. Its k-mesh is 2×2 shifted for structures and 3×3 shifted for energies, which are extrapolated from a Gaussian smearing of 0.2 eV. Each energy had a search for lower electronic states. rev-vdW-DF2's also tested for a magnet, and the other methods have spin only where it found one. In a bond or a structure the slab's atoms are marked (s) and the layer's (l), and z is from the slab's highest atom under the layer alone. Atoms count as bonded within 1.22 times the sum of their covalent radii plus 0.1 Å, and hollows of different stacking aren't told apart. Wavenumbers are with the slab held still, so by the reduced mass the stretch of a bond to one of its atoms is too low, by up to about half where that atom is much the lighter. The layer is held still too, so the stretch of a heavy atom's bond to one of its light atoms can be several times too low. The layer's copies are spectators, and whatever the equation names is added to them. Every structure has that same count, which stay whole on the slab but are arranged anew, and its energy is taken against the layer alone, as its own search arranged it, which needn't be the lowest way. What is added can squeeze the spectators into the rest of a small cell, which can cost more than on a wide face at this coverage. Only a metal atom that is added, bare or in a complex, may bond to spectators, and not if one of its ligands is their like. Any other bond to one counts as another species, and so as another step. Whether such a layer would form, or last at a process's temperature, isn't tested here.", "the_layer_alone_in_rev-vdW-DF2": {"copies_by_their_bonds": {"O to 3 Rh": 6}}, "known_errors": ["Against 9 binding energies of H, O and small molecules on Ru, Rh and Ir, derived from measurements, the mean absolute error was 0.33 eV (29% of the mean size) in rev-vdW-DF2, 0.49 (43%) in r²SCAN+rVV10, 0.33 (29%) in optB88-vdW and 0.29 (25%) in RPBE. In rev-vdW-DF2, all of them were too strong. RPBE's error is mostly that of NH₃ and two alkanes, which it binds too weakly or not at all. In rev-vdW-DF2, 7 differences between them of over 0.2 eV (0.61 on average) were 25% off, and 100% had the right sign. So rev-vdW-DF2 missed our pass mark (0.2 eV and 25%, with differences under 50% off and 85% right in sign). Trends between faces are barely tested. No measured case had a halogen, a precursor or a large ligand, or was on Mo or a compound.", "That check is of clean faces. Among spectators only two values were checked, water's binding among O on Ru and CO's barrier to burning among O on Rh (with 0.44 of a layer, against the measured 0.5), and the mean absolute error was 0.18 eV (20% of the mean size) in rev-vdW-DF2, 0.33 (37%) in r²SCAN+rVV10, 0.18 (21%) in optB88-vdW and 0.27 (30%) in RPBE. These are too few for a pass.", "A lower arrangement may exist. A fragment that is no step's reactant has seldom had such a start.", "Of 161 random states and tops on covered faces, a search twice as long from another seed found one lower by over 0.1 eV for 29 (18%), by 1.12 eV at most, and only a higher one for 25. It found one for 1 of the 2 that had none.", "In 14 random cases with no spin in the narrower cells, VASP's r²SCAN+rVV10 gave the saddles' heights over their two ends within 0.008 eV of this program's on average (1.0% of their mean size), and 0.04 eV at worst."], "search": "The learned potential PET-MAD relaxed 56 starts, and then 32 changes to the lowest. Another learned potential relaxed the lowest again. DFT relaxed 5 of the proposed structures.", "reaction": "CH4(g) → C* + 2 H2(g)", "its_energy_eV": {"covered": {"rev-vdW-DF2": 1.78, "r²SCAN+rVV10": 1.75, "optB88-vdW": 1.87, "RPBE": 2.22, "range": "0.47 eV, 25% of their mean size (0.12 eV without RPBE)", "signs": "agree"}, "clean": {"rev-vdW-DF2": 1.39, "r²SCAN+rVV10": 1.4, "optB88-vdW": 1.47, "RPBE": 1.76}}, "rise_from_the_clean_face_eV": {"rev-vdW-DF2": 0.39, "r²SCAN+rVV10": 0.35, "optB88-vdW": 0.4, "RPBE": 0.46, "range": "0.11 eV, 28% of their mean size (0.05 eV without RPBE)", "signs": "agree"}, "in_rev-vdW-DF2": {"bonded": "C to 3 Rh", "bonded_on_the_clean_face": "C to 3 Rh", "bonds_to_the_slab_Å": {"C1–Rh(s)": [1.88, 1.89, 1.9]}, "bader_charge_e": -0.37, "work_function_eV": {"the_layer_alone": 6.18, "with_it": 6.27}, "wavenumbers_cm-1": "499 507 577", "to_the_nearest_spectators_Å": ["C1–O(l) 4.03", "C1–O(l) 4.04", "C1–O(l) 4.21"], "structure_Å": "C1 0.00 0.00 0.86; Rh(s) 1.40 -0.79 -0.13; Rh(s) 0.02 1.60 -0.13; Rh(s) -1.41 -0.82 -0.13; O(l) -2.62 3.05 1.15; O(l) 1.33 -3.80 1.15; O(l) 2.78 3.16 1.14"}, "run_times": ["a search for a fragment's layers with the learned potential PET-MAD (84 atoms): 712 s on 16 vCPUs (AMD EPYC).", "anneals by molecular dynamics, and relaxations with a learned potential, and not DFT (70 atoms): 103 s on one shared H100.", "relaxations with a learned potential, and not DFT, 2 runs (70 to 71 atoms): 1 s each on one shared H100.", "rev-vdW-DF2 relaxation of a slab in our DFT code, 9 runs (70 to 71 atoms): 34 to 213 s each on 16 vCPUs (AMD EPYC, Intel Xeon).", "rev-vdW-DF2 single point on a slab in our DFT code, with a search for lower electronic states, 4 runs (70 to 71 atoms): 15 to 232 s each on 16 vCPUs (AMD EPYC).", "a search for a fragment's poses with the learned potential PET-MAD (65 atoms): 41 s on 16 vCPUs (AMD EPYC).", "a search for a fragment's poses among spectators with the learned potential PET-MAD (71 atoms): 160 s on 16 vCPUs (Intel Xeon).", "r²SCAN+rVV10 single point on a slab in our DFT code, with a search for lower electronic states, 2 runs (70 to 71 atoms): 129 to 132 s each on 16 vCPUs (AMD EPYC).", "optB88-vdW single point on a slab in our DFT code, with a search for lower electronic states, 2 runs (70 to 71 atoms): 44 to 47 s each on 16 vCPUs (AMD EPYC).", "RPBE single point on a slab in our DFT code, with a search for lower electronic states, 2 runs (70 to 71 atoms): 27 to 44 s each on 16 vCPUs (AMD EPYC, Intel Xeon).", "rev-vdW-DF2 force constants of an adsorbate by finite differences in our DFT code (71 atoms): 158 s on 16 vCPUs (Intel Xeon)."]}